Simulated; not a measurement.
{"formula": "NaLa(CO3)2", "space_group": "Pmc2_1", "property": "second-order optical susceptibility", "method": {"name": "r²SCAN perturbation theory to third order, for the electrons at low frequency with the ions held", "program": "The DFT code, with our own scripts for the figures over directions", "known_error": "In our tests on 17 crystals with gaps over 1.5 eV in r²SCAN, a main entry was typically 15% from the one measured with infrared light and at worst 3 times it, in NaNO₂, and small entries were far rougher."}, "notes": ["The response has local fields but no excitons, and keeps r²SCAN's own gap, which is about 4.8 eV on its k-mesh, though a mesh can miss the band edges.", "d is half of χ⁽²⁾, in Voigt's notation with x, y and z along a, b and c. Symmetry, and Kleinman's at low frequency, gives the entries that aren't listed, and all change sign in the inverted crystal.", "A powder's d is Kurtz and Perry's root mean square over orientations, which ignores phase matching. The largest d is a size, without its sign.", "Miller's ratio is the powder's d over the cube of the mean linear susceptibility.", "The remaining notes are on the crystal's structure and ground state.", "The gap in r²SCAN is typically 20 to 30% too narrow, by our tests."], "structure": {"cell": {"a": 5.171, "b": 6.439, "c": 7.188}, "sites": [["Na", "2a", 0, 0.0231, 0], ["La", "2b", 0.5, 0.365, 0.2986], ["C", "2a", 0, 0.4675, 0.969], ["C", "2b", 0.5, 0.0863, 0.7161], ["O", "2a", 0, 0.3557, 0.3866], ["O", "2b", 0.5, 0.2673, 0.6385], ["O", "4c", 0.2174, 0.3788, 0.0049], ["O", "4c", 0.288, 0.0081, 0.2527]], "relaxed_in": "r²SCAN", "starting_structure": "a calculated one from the Materials Project"}, "values": {"powder_d_pm_per_V": 1.6, "largest_d_with_pump_and_harmonic_polarised_alike_pm_per_V": 2.48, "light_polarised_for_that_d": "at θ = 55° from z and φ = 90° from x", "d_pm_per_V": {"d32": -2.17, "d31": 1.53, "d33": 0.18}, "refractive_indices_for_light_polarised": {"along a": 1.755, "along b": 1.737, "along c": 1.623}, "miller_ratio_pm_per_V": 0.229}, "ground_state": {"method": "r²SCAN", "program": "dft", "energy_above_hull_meV_per_atom": 0, "magnetic_order": "none"}, "run_times": {"this_property": ["r²SCAN DFPT Raman tensors and χ⁽²⁾ with their ground state (20 atoms, 3×3×3 k-mesh, 36-point k-mesh for the density and further k-points of its own for the field's response): 44 s on 16 vCPUs (AMD EPYC)."]}}